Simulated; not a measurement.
{"formula": "AlSb", "space_group": "F-43m", "property": "relaxed structure and ground state", "method": {"name": "LAK", "program": "VASP 6.6.1", "in_general": "The crystal is relaxed with density functional theory in VASP, a plane-wave PAW code, using LAK, a meta-GGA functional, with spin. DFT starts from a learned potential's guess (PET-MAD or PET-OMat) where that lies near the starting structure, and from the starting structure too where the guess goes far. A few collinear magnetic orders are tried wherever a moment survives, and the relaxation keeps the starting symmetry unless such an order lowers it. All this is at 0 K, for perfectly ordered crystals, without zero-point energy, spin–orbit coupling, a Hubbard U or long-range dispersion forces. VASP gives the energies, forces and stresses, and our own optimiser moves the atoms and the cell, with the stress corrected for the finite cutoff."}, "structure": {"cell": {"a": 6.272}, "sites": [["Al", "4a", 0, 0, 0], ["Sb", "4c", 0.25, 0.25, 0.25]], "relaxed_in": "LAK", "starting_structure": "a measured one from the Crystallography Open Database", "before_relaxation": {"space_group": "F-43m", "cell": {"a": 6.126}, "sites": [["Al", "4a", 0, 0, 0], ["Sb", "4c", 0.25, 0.25, 0.25]]}}, "values": {"volume_Å3_per_atom": 30.83, "density_g_per_cm3": 4.01, "formation_energy_eV_per_atom": -0.245, "band_gap_eV": 1.65, "least_direct_gap_eV": 1.86, "magnetic_order": "none"}, "measured": ["Measured at an unlisted temperature: a = 6.135 Å (Wyckoff, Crystal Structures, volume 1, 1963; COD 9008832). The relaxed volume is 6.8% larger.", "The calculation began from the structure of COD 1010152 (Owen and Preston, Proceedings of the Physical Society of London, 1923, doi:10.1088/1478-7814/36/1/339)."], "notes_on_the_results": {"notes": ["Relaxed AlSb: space group F-43m, 2 atoms in the primitive cell, 30.83 Å³ per atom, 4.01 g/cm³", "Neighbours: Al has 4 Sb at 2.72 Å [tetrahedron]. Sb has 4 Al at 2.72 Å [tetrahedron].", "Formation energy: −0.245 eV per atom, from fcc Al (space group Fm-3m) and rhombohedral Sb (space group R-3m).", "Magnetism: no moments survive from a start with parallel spins.", "Band gap (LAK): 1.65 eV, indirect, from Γ to a point near k = (0.83, 0, 0). The least direct gap is 1.86 eV, at Γ. Here k is in the reciprocal axes of the conventional cell."]}, "run_times": {"this_calculation": ["VASP, LAK single point, 2 runs (2 atoms): 34 s (5×5×5 k-mesh, spin-polarised, light settings) and 42 s (7×7×7 k-mesh) on 4 vCPUs (AMD EPYC).", "The learned potential PET-OMat, finite-difference Hessian to precondition DFT's relaxation (2 atoms): 9 s on 4 vCPUs (AMD EPYC).", "VASP, LAK relaxation (2 atoms, 5×5×5 k-mesh, 3 steps): 80 s on 4 vCPUs (AMD EPYC).", "VASP, LAK single point with band energies (2 atoms, 5×5×5 k-mesh, bands at 72 k-points): 2.0 min on 4 vCPUs (AMD EPYC).", "Together these used 19 vCPU-minutes."]}}